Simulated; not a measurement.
{"formula": "Cs2SO4", "space_group": "Pnma", "property": "point defect", "of": {"defect": "N on O's site", "site": ["O", "4c", 0.2026, 0.25, 0.4536]}, "method": {"name": "HSE06 supercell at one k-point, with the atoms held where r²SCAN left them after a search in PBEsol, and corrected for its size", "program": "VASP 6.6.1, with our DFT code for the band gap and the permittivities, and pydefect 0.10.1 for the correction"}, "notes": ["Each charge's spin was chosen at a k-point that splits degenerate levels, and in PBEsol unless another came close there, so a higher one may be the true one. Only the nearest neighbours are listed, so longer bonds may be left out.", "The remaining notes are on the crystal's structure and ground state.", "The gap in r²SCAN is typically 20 to 30% too narrow, by our tests."], "caution": "Some of these results are doubtful; see the notes after them.", "values": {"host_band_gap_eV": 7.02, "stable_charges": [1, 0, -1], "transition_levels": [{"charges": "+1/0", "above_valence_band_eV": 1.29, "below_conduction_band_eV": 5.73}, {"charges": "0/-1", "above_valence_band_eV": 3.25, "below_conduction_band_eV": 3.77}]}, "structure": {"cell": {"a": 8.279, "b": 6.259, "c": 10.962}, "sites": [["Cs", "4c", 0.0121, 0.25, 0.1982], ["Cs", "4c", 0.3264, 0.25, 0.9086], ["S", "4c", 0.2587, 0.25, 0.5828], ["O", "4c", 0.2026, 0.25, 0.4536], ["O", "4c", 0.4376, 0.25, 0.5881], ["O", "8d", 0.1949, 0.056, 0.6448]], "relaxed_in": "r²SCAN", "starting_structure": "a measured one from the Crystallography Open Database"}, "ground_state": {"method": "r²SCAN", "program": "our DFT code", "energy_above_hull_meV_per_atom": 0, "magnetic_order": "none"}, "notes_on_the_results": {"notes": ["Charges from +1 to −1 were calculated, in a supercell of 56 atoms whose images lie 10.4 Å apart. There, at one mean-value k-point, away from Γ, VASP relaxed 13 defect structures with PBEsol, and then, with r²SCAN, the best at each charge that the defect held. A relaxation stops, often at its first step in the second functional, once it is predicted to gain under 4 meV more in the first or 8 meV in the second, and that gain is counted. One that runs out of steps may have up to 50 meV left. The size correction (after Kumagai and Oba) uses a static permittivity of 6.4 to 7.0 by axis. Of three sites it is on the one that is lowest at a charge of −1, by 0.01 and 0.04 eV in PBEsol. Its other charges were started only there, and on another site its levels may differ.", "VASP then ran HSE06 on three of the defect's structures and on the perfect cell, with the atoms held. Those are the states that were stable in r²SCAN or might become so, and the hybrid hasn't tested any other charge. The valence-band top is the perfect cell's highest level, moved by r²SCAN's step from its k-point to the true top, and the gap of 7.0 eV is HSE06's by our DFT code.", "As the Fermi level rises through the gap, the defect's charge goes from +1 to 0, then −1. (+1/0) lies 1.29 eV above the valence-band top and 5.73 eV below the conduction-band bottom. (0/−1) lies 3.25 eV above the valence-band top and 3.77 eV below the conduction-band bottom.", "Counting from the valence-band top, the study from r²SCAN's energies, in the same gap, has (+1/0) at 1.30 eV; (0/−1) at 3.25 eV.", "At a charge of −1, it has 1 S at 1.49 Å, where O had 1 S at 1.49 Å. At a charge of 0, with one unpaired electron and 74% of the atoms' spin on one N, it has 1 S at 1.56 Å, where O had 1 S at 1.49 Å. At a charge of +1, with two unpaired electrons and 75% of the atoms' spin on one N, it has 1 S at 1.63 Å, where O had 1 S at 1.49 Å.", "HSE06 often makes so wide a gap too narrow, by a few tenths of an eV or, in the widest, by over 2 eV, so levels may lie further from one edge or both than is given, and one just inside the true gap may be missed.", "The remaining notes are on the crystal's structure and ground state.", "Learned potentials relaxed some other structures of this formula and put them higher, and DFT didn't calculate them, so one may still be lower."], "on_the_method": {"known_error": "Only two deep acceptors' levels were checked, which were 0.06 and 0.13 eV deeper than measured."}}, "run_times": {"this_property": ["Our DFT code, r²SCAN single point (28 atoms, 24 k-points): 21 s on 4 vCPUs (Intel Xeon).", "Our DFT code, HSE06 single point with band energies (28 atoms, 12 k-points, bands at 1 k-point): 99 s on 16 vCPUs (Intel Xeon).", "Our DFT code, r²SCAN single point with band energies (28 atoms, 54 k-points, bands at 4 k-points): 9 s on 16 vCPUs (AMD EPYC).", "Our DFT code, r²SCAN DFPT Γ-point phonons, permittivity and Born charges with their ground state (28 atoms, 24 k-points, further k-points of its own for the field's response): 76 s on 16 vCPUs (AMD EPYC).", "pydefect, finite-size charge corrections, 14 runs: 2 to 3 s each on 4 vCPUs, summing to 40 s.", "Its runs, timed or not, include those on the perfect crystal, and the semilocal search for the defect's structures."]}}